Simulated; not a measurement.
{"formula": "YOF", "space_group": "P4/nmm", "property": "point defect", "of": {"defect": "F on O's site"}, "method": {"name": "r²SCAN supercell at one k-point, searched from several starting structures in PBEsol, corrected for its size, and set against HSE06's band edges", "program": "VASP 6.6.1, with our DFT code for the band edges and the permittivity, and pydefect 0.10.1 for the correction", "known_error": "This sort of defect wasn't checked systematically, but donors' levels deeper than 0.1 eV were 0.4 eV from measured ones on average, and anion vacancies' 0.6 eV; formation energies were 0.5 eV off for Schottky and Frenkel pairs, nearly all in halides, and a like calculation of neutral oxygen vacancies was 0.8 eV off."}, "notes": ["Charges from +1 to −3 were calculated, in a supercell of 60 atoms whose images lie 10.2 Å apart. There, at one mean-value k-point, away from Γ, VASP relaxed 18 defect structures with PBEsol, and then, with r²SCAN, the best at each charge that the defect held. A relaxation stops, often at its first step in the second functional, once it is predicted to gain under 4 meV more in the first or 8 meV in the second, and that gain is counted. One that runs out of steps may have up to 50 meV left. The size correction (after Kumagai and Oba) uses a static permittivity of 9.2 to 15.8 by axis.", "The remaining notes are on the crystal's structure and ground state.", "A real form can lie above another if it is made at high pressure or temperature. DFT can also misrank two forms, as r²SCAN puts rutile above anatase, and hcp Co above bcc.", "The gap in r²SCAN is typically 20 to 30% too narrow, by our tests."], "caution": "Some of these results are doubtful; see the notes after them.", "values": {"stable_charges": null, "transition_levels": null}, "structure": {"origin_choice": 2, "cell": {"a": 3.833, "c": 5.45}, "sites": [["Y", "2c", 0.25, 0.25, 0.2113], ["O", "2a", 0.75, 0.25, 0], ["F", "2b", 0.75, 0.25, 0.5]], "relaxed_in": "r²SCAN", "starting_structure": "a calculated one from the Materials Project"}, "ground_state": {"method": "r²SCAN", "program": "our DFT code", "energy_above_hull_meV_per_atom": 17, "magnetic_order": "none"}, "notes_on_the_results": {"notes": ["The band edges are HSE06's, by our DFT code, 6.6 eV apart. Aligned by the mean electrostatic potential, HSE06's valence-band top lies 0.73 eV below r²SCAN's, and its conduction-band bottom 0.34 eV above r²SCAN's, whose gap is 5.57 eV with the supercell's settings. Unless it is said below, a deep level stays put while those edges move, so its depth changes by that edge's shift.", "The defect's levels aren't settled, since at a charge of −2 and −3 the whole cell rearranged.", "The study goes on without counting those runs of the defect, so none of the numbers below is settled. As the Fermi level rises through the gap, the defect's charge goes from +1 to −1, then −2. (+1/−1) isn't settled: at a charge of 0, the search for a trapped electron found only one that has at most a quarter of its orbital on any one atom, and whose depth this method can't give. Such a carrier can still be a small polaron that one atom shares with its neighbours. By r²SCAN or r²SCAN+rVV10, with the self-interaction taken out, most that we examined had over two thirds of their orbital on seven atoms. Whatever that state's energy, the charges +1 and −1 cross 5.56 eV above the valence-band top and 1.08 eV below the conduction-band bottom, so the donor level is at least that deep. The charge of −1 may not be stable at all, since the state at a charge of 0 may lie lower. (−1/−2) lies 6.27 eV above the valence-band top and 0.37 eV below the conduction-band bottom.", "At a charge of +1, it has 4 Y at 2.36 Å, 4 O at 2.63 Å and 2 F at 2.65 Å, where O had 4 Y at 2.24 Å, 4 O at 2.71 Å and 2 F at 2.73 Å. At a charge of −1, it has 3 Y at 2.27 to 2.44 Å, 4 F at 2.41 to 2.67 Å and 1 O at 2.90 Å, where O had 4 Y at 2.24 Å, 4 O at 2.71 Å and 2 F at 2.73 Å, and lies 2.5 Å off the site, and one F atom has moved 1.2 Å off its site. At a charge of −2, with one unpaired electron and 69% of the atoms' spin on four Y, it has 3 Y at 2.26 to 2.49 Å, 4 F at 2.41 to 2.68 Å and 1 O at 2.90 Å, where O had 4 Y at 2.24 Å, 4 O at 2.71 Å and 2 F at 2.73 Å, and lies 2.5 Å off the site, and one F atom has moved 1.2 Å off its site.", "Formation energy, not settled: −1.04 eV with the Fermi level in mid-gap (−4.36 eV at the valence-band top and −0.25 eV at the conduction-band bottom), under the conditions of growth that favour the defect most, with chemical potentials, counted from the elements at 0 K, of −6.06 eV for F and −6.52 eV for O, in equilibrium with elemental Y and solid Y₃O₂F₅ (structure by analogy). Under the conditions that favour it least, it costs 2.81 eV more. Where the energy is below zero, the defect would form until it had moved the Fermi level.", "At a charge of −2 the defect can capture a hole from the valence-band top, which frees 6.27 eV. Its luminescence isn't settled, since its levels aren't, so these numbers are only for information. The atoms then move, by 2.4 amu^½ Å in mass-weighted distance, and give 0.99 eV to phonons, so the emission peaks at 5.28 eV. Of that relaxation, 0.45 eV is the correction for the cell's size, mostly for the ions' polarisation beyond it. The motion and its forces are only those within the cell. By the forces that set off that motion, the phonons' mean energy is 52 meV, and so the Huang–Rhys factor is 19. That makes the band 0.54 eV wide at half its height in the cold, and 0.61 eV at 300 K. The two states' parabolas cross 7.0 eV up, which is the classical barrier to capture without light. Any error in HSE06's gap passes into these energies.", "At a charge of −2 and −3 at least one starting structure didn't settle, or rearranged the whole cell, and is left out.", "These further numbers aren't settled. States at a charge of −2 and −3 aren't counted, since the whole cell rearranged. A state at a charge of 0 isn't counted, since a carrier might trap itself more deeply. If they are counted, then by r²SCAN's own states, at +1, 0, −1, −2 and −3, (−1/−3) lies 1.00 eV below the conduction-band bottom, the metastable (+1/0) lies 0.72 eV below the conduction-band bottom and the uncounted state at a charge of −2 misses being stable by 0.45 eV. At a charge of 0 the search for a trapped electron found one that is bound by 1.02 eV, but only 23% of it lies on its leading atom. The distortion that traps the electron costs 1.32 eV, so that its light would peak at 4.30 eV.", "At a charge of −1 and −2 it has moved so far that it is really an interstitial beside a vacancy. Only the nearest neighbours are listed, so longer bonds may be left out.", "The remaining notes are on the crystal's structure and ground state.", "The crystal lies 17 meV per atom above another structure of this formula, a measured one (COD 2106385) in space group R-3m."]}, "run_times": {"this_property": ["Our DFT code, r²SCAN single point (6 atoms, 108 k-points): 4 s on 4 vCPUs (AMD EPYC).", "Our DFT code, HSE06 single point with band energies (6 atoms, 64 k-points, bands at 4 k-points): 15 s on 16 vCPUs (AMD EPYC).", "Our DFT code, r²SCAN single point with band energies (6 atoms, 216 k-points, bands at 4 k-points): 5 s on 4 vCPUs (AMD EPYC).", "Our DFT code, r²SCAN DFPT Γ-point phonons, permittivity and Born charges with their ground state (6 atoms, 108 k-points, 108-point k-mesh for the density and further k-points of its own for the field's response): 17 s on 4 vCPUs (AMD EPYC).", "pydefect, finite-size charge corrections, 28 runs: 1 to 4 s each on 4 vCPUs, summing to 58 s.", "Its runs, timed or not, include those on the perfect crystal, and any on an element, but not those behind its hull of competing phases."]}}